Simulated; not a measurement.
{"formula": "Eu9MgB20O41S2", "space_group": "P6_3/m", "property": "a calculation that gave no result", "of": "relaxed structure and ground state", "method": {"name": "HSE06", "program": "dft", "in_general": "The crystal is relaxed with density functional theory in a plane-wave PAW code, using HSE06, a hybrid functional with a quarter of exact exchange at short range, with spin. DFT starts from a learned potential's guess (PET-MAD or PET-OMat) where that lies near the starting structure, and from the starting structure too where the guess goes far. A few collinear magnetic orders are tried wherever a moment survives, and the relaxation keeps the starting symmetry unless such an order lowers it. All this is at 0 K, for perfectly ordered crystals, without zero-point energy, spin–orbit coupling, a Hubbard U or long-range dispersion forces. Here r²SCAN relaxes each crystal first and searches its magnetic orders. HSE06 then relaxes it again on a coarser k-mesh, and its energy is corrected to the usual mesh by the change that r²SCAN shows between the two. That leaves an error of about 2 meV per atom in an insulator, and up to 20 in a metal. Where both functionals give a crystal no moments and a gap of over 0.15 eV, and r²SCAN shows that the coarser mesh displaces its structure, that is corrected in the same way."}, "notes": ["Its times may leave out other runs that it had begun."], "structure": {"relaxed_in": null, "starting_structure": "a measured one from the Crystallography Open Database", "before_relaxation": {"space_group": "P6_3/m", "cell": {"a": 8.271, "c": 24.919}, "sites": [["Eu", "6h", 0.0898, 0.3155, 0.25], ["Eu", "12i", 0.1081, 0.7729, 0.6038], ["Mg", "2b", 0, 0, 0], ["B", "4f", "1/3", "2/3", 0.5313], ["B", "12i", 0.1357, 0.5019, 0.6999], ["B", "12i", 0.1386, 0.7328, 0.0377], ["B", "12i", 0.1447, 0.628, 0.1318], ["O", "4f", "1/3", "2/3", 0.5886], ["O", "6h", 0.4254, 0.3911, 0.25], ["O", "12i", 0.0259, 0.3968, 0.6538], ["O", "12i", 0.0858, 0.8592, 0.0527], ["O", "12i", 0.1127, 0.5926, 0.0728], ["O", "12i", 0.1796, 0.6971, 0.6939], ["O", "12i", 0.1845, 0.4806, 0.1484], ["O", "12i", 0.2042, 0.734, 0.5132], ["S", "4e", 0, 0, 0.1711]]}}, "notes_on_the_results": {"notes": ["It was stopped before it finished."]}, "run_times": {"this_calculation": ["The learned potential PET-OMat, first guess at the structure, which DFT may not use (146 atoms): 31 s on 4 vCPUs (AMD EPYC).", "r²SCAN single point, 83 runs (146 atoms, spin-polarised): from 46 s (9 k-points) to 13 min (32 k-points, light settings) on 16 vCPUs, summing to 7.5 h.", "r²SCAN relaxation, 2 runs (146 atoms, spin-polarised, 7 steps): 4.0 min (32 k-points) and 4.7 min (50 k-points) on 16 vCPUs (AMD EPYC).", "r²SCAN+U single point, 79 runs (146 atoms, spin-polarised): from 43 s (9 k-points, light settings) to 23 min (32 k-points, light settings) on 16 vCPUs, summing to 13 h.", "r²SCAN+U search for the lowest filling of the orbitals (146 atoms, 4 k-points, spin-polarised, light settings): 47 min on 32 vCPUs (AMD EPYC).", "r²SCAN+U search for the lowest filling of the orbitals (146 atoms, 4 k-points, spin-polarised, light settings): 4.2 min on 16 vCPUs (Intel Xeon).", "r²SCAN+U single point, 2 runs (146 atoms, spin-polarised, light settings): 4.4 min (9 k-points) and 5.9 min (32 k-points) on 16 vCPUs.", "r²SCAN+U single point, 2 runs (146 atoms, 72 k-points, spin-polarised): 19 to 34 min each on 32 vCPUs (AMD EPYC).", "r²SCAN+U single point, with its SCF unconverged, 3 runs (146 atoms, 72 k-points, spin-polarised): 68 min to 4.3 h each on 32 vCPUs (Intel Xeon), summing to 7.5 h.", "r²SCAN+U single point, out of memory, 3 runs (146 atoms, 72 k-points, spin-polarised): 15 to 59 s each on 32 vCPUs, summing to 90 s.", "HSE06 single point, unfinished, 2 runs (146 atoms, 4 k-points, spin-polarised): 10 h each on 32 vCPUs (Intel Xeon).", "PBEsol+U single point, 2 runs (146 atoms, 4 k-points, spin-polarised): 33 to 34 min each on 16 vCPUs (Intel Xeon).", "PBEsol+U search for the lowest filling of the orbitals, 2 runs (146 atoms, 4 k-points, spin-polarised, light settings): 20 to 25 min each on 32 vCPUs (AMD EPYC).", "PBEsol+U single point, 2 runs (146 atoms, 4 k-points, spin-polarised): 37 to 67 s each on 16 vCPUs.", "HSE06 single point, with its SCF unconverged, 4 runs (146 atoms, 4 k-points, spin-polarised): 9.7 to 23 min each on 32 vCPUs, summing to 60 min.", "HSE06 single point (146 atoms, 4 k-points, spin-polarised): 6.5 h on 32 vCPUs (AMD EPYC).", "PBEsol+U single point, with its SCF unconverged (146 atoms, 4 k-points, spin-polarised): 4.5 min on 16 vCPUs (Intel Xeon).", "HSE06 relaxation, with its SCF unconverged (146 atoms, 4 k-points, spin-polarised): 9.4 min on 32 vCPUs (AMD EPYC).", "HSE06 relaxation, unfinished (146 atoms, 4 k-points, spin-polarised): 10 h on 32 vCPUs (AMD EPYC).", "Together these used 1878 vCPU-hours."]}}